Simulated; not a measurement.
{"material": "amorphous In₅₅Si₂₆W₁₉ oxide", "family": "amorphous oxide semiconductors", "design": {"base": "In", "second": "Si", "second_percent": 26, "third": "W", "third_percent": 19, "fourth": null, "fourth_percent": 0}, "nominal_atomic_percent": {"In": 18.87, "O": 65.69, "Si": 8.92, "W": 6.52}, "method": "One cell of this glass, which learned potentials quenched from the melt and DFT then relaxed. One cell's values scatter about the glass's. Springs kept the hot anions from pairing. So fast a quench leaves more disorder than a real glass has, and the composition may really crystallise or unmix. VASP then calculated the cells in r²SCAN+rVV10 at one k-point, without spin. A cell counts as relaxed if no force is over 0.15 eV/Å. A learned potential proposes how the ions follow a strain or a field, and directions in which it slides are pinned. That can leave one cell's modulus a fifth too high. The moduli are Voigt's averages, an upper bound. Neighbours are counted within 1.32 times the cation's usual distance to its three nearest anions, and their means are over the cations. The mean bond length averages each kind of bond's median. The formation energy is from the elements' crystals and molecules, whose runs had their own cutoff and k-meshes, with no correction. The electrons' responses are plain r²SCAN's. The spectrum is of independent electrons on a finer mesh, with the empty bands raised by HSE06's shift. Tauc's line is fitted where α is 30,000 to 200,000 per cm, and no gap is given where it ends well below the cells' lowest transitions. The index is at 633 nm, from ε∞ in a finite field, with that spectrum's dispersion.", "check_against_measurements": {"summary": "Against measurements on dense films and bulk glasses of oxides and oxynitrides, this method's mean error, and its root-mean-square error in a change, were: density 1% low and 5% (45 cases); Young's modulus 18% low and 21% (29 cases); index 1% high and 3% (34 cases); dielectric constant κ 3% low and 37% (76 cases); Tauc gap 13% low and 23% (31 cases, and 1 with no value). Over amorphous materials of all sorts, they were 1% high and 2% for 50 bond lengths, and 1% high and 13% for 53 coordination numbers. No formation energy or thermal conductivity was compared.", "properties": {"density": {"bar": "met", "least_change_taken_as_resolved": "12%"}, "Young's modulus": {"bar": "missed, with an error in a change of 21% (23% among films), against a bar of 11% and 64% for predicting no change", "least_change_taken_as_resolved": "26%"}, "refractive index": {"bar": "missed, with an error in a change of 4.1% among films, against a bar of 3.5% and 19% for predicting no change", "least_change_taken_as_resolved": "7%"}, "dielectric constant κ": {"bar": "missed, with an error in a change of 37% (45% among films), against a bar of 15% and 90% for predicting no change", "least_change_taken_as_resolved": "57%"}, "mean bond length": {"bar": "missed, with an error in a change of 2.7% among films, against a bar of 2% and 22% for predicting no change", "least_change_taken_as_resolved": "4%"}, "mean coordination number": {"bar": "missed, with an error in a change of 13% (15% among films), against a bar of 10% and 69% for predicting no change", "least_change_taken_as_resolved": "17%"}}}, "atoms_in_the_cell": {"In": 20, "O": 66, "Si": 9, "W": 6}, "density_g_per_cm3": 5.679, "youngs_modulus_gpa": 77.848, "mean_coordination": 5.0, "mean_bond_length_angstrom": 1.99, "formation_energy_ev_per_atom": -2.185, "bulk_modulus_gpa": 67.995, "shear_modulus_gpa": 29.732, "failures": [], "structure_from_the_learned_potential": {"cubic_cell_side_angstrom": 11.213, "positions_angstrom": {"In": [[10.024, 9.486, 2.926], [6.68, 9.103, 6.46], [10.173, 0.28, 7.995], [2.526, 10.525, 9.159], [10.253, 7.051, 0.426], [6.284, 10.403, 2.35], [0.326, 4.766, 9.126], [1.791, 7.369, 3.081], [10.525, 4.778, 2.634], [3.132, 0.38, 1.708], [1.589, 5.616, 5.941], [4.128, 10.853, 5.568], [2.516, 4.033, 3.235], [7.966, 4.43, 0.875], [7.713, 6.693, 3.143], [1.507, 9.154, 6.108], [8.564, 1.356, 3.383], [5.18, 4.864, 5.736], [3.55, 5.457, 9.182], [8.692, 10.227, 10.789]], "O": [[1.225, 2.66, 4.54], [1.792, 4.67, 10.595], [3.722, 2.261, 2.843], [6.885, 6.219, 1.128], [10.869, 8.604, 4.657], [9.862, 7.558, 7.111], [5.153, 5.801, 7.721], [6.354, 3.352, 6.734], [2.973, 1.43, 8.905], [10.343, 0.351, 4.247], [10.885, 5.109, 6.884], [9.32, 9.507, 8.904], [9.529, 7.517, 2.36], [5.881, 6.501, 4.58], [0.497, 10.312, 9.004], [8.419, 4.732, 2.891], [1.144, 0.956, 2.36], [4.325, 1.478, 0.202], [5.694, 3.754, 3.959], [8.949, 6.552, 4.971], [2.963, 10.186, 7.129], [3.272, 6.717, 10.743], [2.122, 7.476, 5.195], [4.515, 10.068, 1.163], [10.053, 2.489, 2.603], [3.219, 5.231, 1.742], [10.937, 1.954, 0.195], [9.283, 0.828, 9.773], [0.885, 9.137, 2.128], [4.738, 1.714, 5.534], [8.3, 10.641, 2.677], [6.742, 10.585, 0.118], [10.72, 9.769, 6.812], [3.804, 7.81, 3.096], [4.979, 8.865, 5.284], [2.024, 5.095, 7.893], [8.411, 9.268, 5.452], [1.071, 6.548, 1.227], [6.729, 7.949, 8.054], [1.922, 10.611, 0.13], [0.964, 3.557, 1.89], [0.832, 5.491, 3.879], [8.331, 8.05, 11.067], [10.212, 3.226, 9.202], [8.884, 3.897, 5.528], [4.533, 10.459, 9.707], [10.564, 6.723, 9.422], [7.783, 5.55, 7.501], [10.34, 10.403, 0.885], [6.549, 1.581, 2.437], [0.31, 1.176, 6.602], [5.947, 1.508, 8.629], [5.982, 11.011, 6.704], [5.689, 8.249, 10.864], [0.213, 8.582, 10.715], [1.241, 8.038, 7.945], [3.252, 4.64, 5.116], [6.403, 8.408, 3.086], [4.523, 3.642, 9.66], [8.367, 1.256, 7.175], [6.804, 6.096, 9.852], [1.986, 10.957, 4.778], [8.278, 2.715, 11.139], [7.097, 1.482, 4.865], [9.948, 5.043, 0.567], [4.691, 0.002, 3.53]], "Si": [[0.627, 9.76, 0.616], [6.591, 6.384, 8.268], [0.204, 2.14, 1.722], [5.107, 7.851, 3.978], [2.34, 5.76, 0.493], [9.824, 8.681, 5.903], [5.31, 9.828, 10.964], [6.921, 7.23, 11.049], [9.672, 2.299, 10.413]], "W": [[6.686, 1.588, 6.761], [4.491, 1.879, 9.689], [9.184, 5.395, 6.307], [5.328, 2.045, 3.739], [0.69, 1.024, 4.872], [10.876, 8.429, 8.713]]}}, "structure_relaxed_by_dft": {"cubic_cell_side_angstrom": 11.125, "positions_angstrom": {"In": [[9.923, 9.454, 2.922], [6.665, 8.989, 6.318], [10.096, 0.257, 7.881], [2.474, 10.521, 9.114], [10.159, 6.989, 0.429], [6.225, 10.341, 2.308], [0.328, 4.692, 9.086], [1.66, 7.372, 3.163], [10.415, 4.755, 2.625], [3.101, 0.371, 1.746], [1.585, 5.49, 5.93], [4.11, 10.813, 5.53], [2.5, 4.036, 3.194], [7.83, 4.369, 0.874], [7.627, 6.651, 3.139], [1.577, 9.071, 6.112], [8.49, 1.398, 3.363], [5.138, 4.844, 5.718], [3.534, 5.479, 9.145], [8.602, 10.142, 10.68]], "O": [[1.207, 2.674, 4.506], [1.789, 4.655, 10.544], [3.676, 2.262, 2.841], [6.775, 6.182, 1.138], [10.89, 8.459, 4.558], [9.876, 7.373, 7.026], [5.122, 5.779, 7.678], [6.337, 3.348, 6.669], [2.92, 1.521, 8.882], [10.243, 0.318, 4.199], [10.824, 4.907, 6.842], [9.23, 9.382, 8.792], [9.429, 7.482, 2.354], [5.835, 6.494, 4.579], [0.46, 10.265, 8.925], [8.3, 4.678, 2.874], [1.103, 0.959, 2.382], [4.301, 1.492, 0.261], [5.679, 3.799, 3.915], [8.962, 6.422, 4.913], [2.952, 10.198, 7.112], [3.174, 6.774, 10.667], [2.162, 7.362, 5.255], [4.439, 9.959, 1.148], [9.98, 2.509, 2.594], [3.258, 5.197, 1.706], [10.816, 1.926, 0.18], [9.171, 0.793, 9.658], [0.886, 9.121, 2.122], [4.716, 1.749, 5.53], [8.218, 10.604, 2.633], [6.663, 10.52, 0.105], [10.665, 9.592, 6.74], [3.695, 7.747, 3.072], [4.889, 8.817, 5.246], [2.044, 4.991, 7.865], [8.414, 9.067, 5.304], [1.027, 6.493, 1.289], [6.77, 7.877, 7.946], [1.887, 10.601, 0.128], [0.965, 3.555, 1.841], [0.793, 5.45, 3.893], [8.248, 7.999, 10.994], [10.096, 3.178, 9.092], [8.832, 3.747, 5.423], [4.484, 10.464, 9.623], [10.465, 6.635, 9.374], [7.747, 5.445, 7.424], [10.23, 10.337, 0.866], [6.502, 1.66, 2.376], [0.339, 1.126, 6.514], [5.906, 1.519, 8.555], [5.982, 10.899, 6.64], [5.62, 8.19, 10.696], [0.226, 8.518, 10.631], [1.304, 7.975, 7.963], [3.238, 4.559, 5.086], [6.309, 8.363, 3.047], [4.535, 3.669, 9.647], [8.342, 1.247, 7.073], [6.783, 6.025, 9.778], [2.007, 10.847, 4.688], [8.152, 2.666, 11.031], [7.005, 1.451, 4.8], [9.813, 4.981, 0.567], [4.672, 0.04, 3.491]], "Si": [[0.612, 9.715, 0.609], [6.586, 6.319, 8.194], [0.196, 2.148, 1.692], [5.01, 7.804, 3.937], [2.316, 5.765, 0.526], [9.822, 8.466, 5.795], [5.236, 9.763, 10.858], [6.843, 7.174, 10.963], [9.549, 2.259, 10.307]], "W": [[6.637, 1.576, 6.732], [4.462, 1.902, 9.662], [9.146, 5.231, 6.24], [5.307, 2.087, 3.71], [0.708, 1.01, 4.771], [10.801, 8.339, 8.644]]}}, "run_times": ["melt and quench on the learned potential PET-MAD-S 1.6 (with VASP's single points, to correct its pressure), 6 runs (96 to 101 atoms): 3,456 to 5,032 s each on 16 vCPUs (AMD EPYC).", "r²SCAN+rVV10 relaxation in VASP, 6 runs (96 to 101 atoms): 501 to 4,022 s each on 16 vCPUs (AMD EPYC, Intel Xeon).", "r²SCAN response to a field in VASP, 4 runs (96 to 101 atoms): 1,204 to 3,341 s each on 16 vCPUs (AMD EPYC, Intel Xeon).", "r²SCAN+rVV10 force constants in VASP, 4 runs (96 to 101 atoms): 832 to 1,239 s each on 16 vCPUs (AMD EPYC).", "r²SCAN+rVV10 elastic constants in VASP, 6 runs (96 to 101 atoms): 1,565 to 1,987 s each on 16 vCPUs (AMD EPYC).", "HSE06 levels in VASP, 4 runs (96 to 101 atoms): 316 to 395 s each on 16 vCPUs (AMD EPYC).", "r²SCAN optical spectrum in VASP, 4 runs (96 to 101 atoms): 1,097 to 2,611 s each on 16 vCPUs (AMD EPYC, Intel Xeon).", "r²SCAN response to a field in VASP (again, by damped steps, as the Born charges had missed their sum rule) (97 atoms): 6,365 s on 16 vCPUs (AMD EPYC)."]}